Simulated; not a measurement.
{"formula": "Cs3RbCa2F9", "space_group": "P-3m1", "property": "relaxed structure and formation energy", "method": {"name": "r²SCAN", "program": "dft", "known_error": "On oxides and halides in our tests, it missed measured formation enthalpies by 0.07 eV per atom and volumes by 1% on average. Its competing phases and elements may have used any of our builds. Put on one zero, their energies agreed within 0.13 meV per atom in nine of ten, but about one magnetic run in fifty ended in another state."}, "notes": ["A learned potential took the relaxation's first steps, and DFT finished it. No distortion of lower symmetry was looked for, except any that an order of spins or orbitals brings, so the crystal may be unstable against one.", "The hull is built from a list of measured and predicted phases of these elements, in the same method. Most of those were relaxed by a learned potential and then loosely by DFT, which in a few left the potential's cell as it was.", "The states at the Fermi level are averaged over about 0.1 eV.", "A label such as Cs1 counts that element's sites, in the structure's order.", "The formation energy is relative to bcc Cs, bcc Rb, fcc Ca and F₂ molecules.", "Our list of phases has no other structure of this formula, so none was compared.", "r²SCAN can give a metal moments that are too large, or that the real one lacks, and can choose the wrong order."], "caution": "Some of these results are doubtful; see the notes after them.", "values": {"formation_energy_eV_per_atom": -3.211, "energy_above_hull_meV_per_atom": 75, "cohesive_energy_eV_per_atom": 4.2, "band_gap_eV": 0.0, "states_at_fermi_level_per_eV_per_atom": 0.93, "unenhanced_sommerfeld_coefficient_mJ_per_K2_per_mol_of_atoms": 2.2, "density_g_per_cm3": 3.88, "volume_Å3_per_atom": 20.95, "magnetic_order": "ferromagnetic", "kind_of_order_is_decided_in_this_method": false, "net_moment_μB_per_formula_unit": 1.0, "dimensions_of_bonding": 3, "is_polar": false, "nearest_neighbours_Å": {"Ca–F": 2.22, "Rb–F": 2.62, "Cs–F": 3.3}, "neighbours": {"Cs1": "12 F (6 at 3.31 and 6 at 3.33 Å) [CsF₁₂ cuboctahedron]", "Cs2": "12 F (3 at 3.30, 6 at 3.33 and 3 at 3.47 Å) [CsF₁₂ cuboctahedron]", "Rb": "6 F at 2.62 Å [RbF₆ octahedron]", "Ca": "6 F (3 at 2.22 and 3 at 2.24 Å) [CaF₆ octahedron, angles 84 to 95°]", "F1": "2 Ca at 2.24 Å (180° apart) and 4 Cs (2 at 3.31 and 2 at 3.47 Å)", "F2": "1 Ca at 2.22 Å, 1 Rb at 2.62 Å and 4 Cs (1 at 3.30 and 3 at 3.33 Å)"}, "shortest_distances_of_other_pairs_Å": {"Cs–Ca": 4.0}, "lowest_mixture_of_other_formulas": [{"formula": "CsCaF3", "space_group": "Pm-3m", "share_of_atoms": 0.667, "formation_energy_eV_per_atom": -3.74, "structure_is_from": "the Materials Project"}, {"formula": "CsF2", "space_group": "I4/mmm", "share_of_atoms": 0.2, "formation_energy_eV_per_atom": -2.049, "structure_is_from": "Alexandria"}, {"formula": "RbF", "space_group": "Fm-3m", "share_of_atoms": 0.133, "formation_energy_eV_per_atom": -2.87, "structure_is_from": "the Materials Project"}], "energy_above_that_mixture_meV_per_atom": 75}, "structure": {"cell": {"a": 6.618, "c": 8.286}, "sites": [["Cs", "1a", 0, 0, 0], ["Cs", "2d", "1/3", "2/3", 0.349], ["Rb", "1b", 0, 0, 0.5], ["Ca", "2d", "1/3", "2/3", 0.8591], ["F", "3e", 0.5, 0, 0], ["F", "6i", 0.1837, 0.8163, 0.6887]], "relaxed_in": "r²SCAN", "before_relaxation": {"source": "a calculated one from the Alexandria database", "space_group": "P-3m1", "cell": {"a": 6.735, "c": 8.428}, "sites": [["Cs", "1a", 0, 0, 0], ["Cs", "2d", "1/3", "2/3", 0.3459], ["Rb", "1b", 0, 0, 0.5], ["Ca", "2d", "1/3", "2/3", 0.8589], ["F", "3e", 0.5, 0, 0], ["F", "6i", 0.1835, 0.8165, 0.691]]}}, "notes_on_the_results": {"notes": ["Through its 6 F, Ca shares corners with 3 Ca (Ca–F–Ca 180°). That count leaves out Cs and Rb.", "The magnetic order is undecided, since the lowest states are too close to rank with confidence.", "Its Fermi level lies less than 0.1 eV below a gap of about 7.3 eV, with 1 hole between them for every 15 atoms. The crystal's carriers and moments are those of holes in its anions' p bands. A functional without exact exchange spreads such holes too far, and so can a hybrid on the same symmetric structure. A real crystal would probably trap them, on single anions or in bonds between two, and not be a magnetic metal."]}, "run_times": {"relaxation_and_ground_state": ["The learned potential PET-MAD, first guess at the structure, which DFT may not use (15 atoms): 10 s on 4 vCPUs (Intel Xeon).", "r²SCAN single point, 4 runs (15 atoms): from 10 s (100 k-points, light settings) to 38 s (100 k-points, spin-polarised, light settings) on 4 vCPUs (Intel Xeon), summing to 97 s.", "r²SCAN single point, 13 runs (spin-polarised): from 9 s (30 atoms, 50 k-points, light settings) to 48 s (30 atoms, 72 k-points, light settings) on 16 vCPUs, summing to 4.7 min.", "r²SCAN relaxation (15 atoms, 144 k-points, spin-polarised, 6 steps): 29 s on 16 vCPUs (Intel Xeon).", "r²SCAN single point with band energies, 2 runs (15 atoms, 288 k-points, spin-polarised): 29 s (bands at 15 k-points) and 48 s (bands at 104 k-points) on 16 vCPUs (Intel Xeon).", "Together these used 1.8 vCPU-hours."]}}